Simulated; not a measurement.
{"step": "CuH* + H* → Cu* + H2*", "face": "θ-CuAl₂(101)", "about": "Part of a network of reactions for the thermal atomic layer deposition of CuAl2 on itself. The slab was cut from the crystal at rev-vdW-DF2's lattice (a = 6.044, c = 4.870 Å), and is 6.3 Å thick, with its lowest 42% of atoms held and Al and Cu outermost. In rev-vdW-DF2 its surface energy is 20% above that of the lowest face that was tried, (001), at chemical potentials midway between those of the film's equilibria with its two neighbouring solids. In rev-vdW-DF2's tests of this slab with Cl, CO and an adatom, a finer k-mesh than the energies' moved an energy of adsorption by up to 0.03 eV (2.5%), a wider cell (where the site was the same) by 0.01 eV (1.1%), and more held layers by 0.11 eV (10.4%), where the percentages are of those energies' mean size. By rev-vdW-DF2's static energies this ending would take up more Al even at the film's Al-poor limit, so a lone fragment here binds to a face that would probably be partly covered. The film is taken to be this form of the crystal, though it may grow in another, or be amorphous.", "method": "Plane-wave PAW DFT in our DFT code. rev-vdW-DF2 made the structures and vibrations, from starts that learned potentials proposed, and r²SCAN+rVV10, optB88-vdW and RPBE are single points on those structures. optB88-vdW is close kin to rev-vdW-DF2, so their agreement shows little, and RPBE has no dispersion, so it binds large fragments too weakly. A star marks what is adsorbed. Each fragment is alone in its cell on a clean face, where a film that grows is crowded and rough. Energies are electronic, with no zero-point energy unless they say so. The slab is Al48Cu24, with its lowest 30 atoms held, in a cell of 1.41 nm² by 25 Å, with a dipole correction. Its k-mesh is 2×2 shifted for structures and 3×3 shifted for energies, which are extrapolated from a Gaussian smearing of 0.2 eV. Each energy had a search for lower electronic states. rev-vdW-DF2's also tested for a magnet, and the other methods have spin only where it found one. Wavenumbers are with the slab held still, so by the reduced mass the stretch of a bond to one of its atoms is too low, by up to about half where that atom is much the lighter. Reactants and products are each at their lowest found, and apart, from runs that aren't among those timed here. For a metal complex that any cycle doses, a whole silane, H2, O2, O3 and N2O, that is only among the forms in which it lands from the gas. Atoms count as bonded within 1.22 times the sum of their covalent radii plus 0.1 Å, and hollows of different stacking aren't told apart.", "search": "The learned potential PET-MAD began 18 scans and 40 guesses with the bonds half made, and refined the lowest, which it also tried at 24 other places. Another learned potential climbed from 32 copies of the lowest tops. DFT tried 3 of the lowest paths, and a lower one may exist. Moves between sites and conformers are taken to be faster than the step. One calculator jumped between all these structures, which is the likely cause of any warning on its trajectory's energy.", "known_errors": ["Against 15 barriers of small molecules on Ru, Rh, Ir and NiAl, derived from measurements (three are those of functionals that match molecular beams, one of them RPBE), the mean absolute error was 0.41 eV (46% of the mean size) in rev-vdW-DF2, 0.50 (55%) in r²SCAN+rVV10, 0.35 (39%) in optB88-vdW and 0.16 (18%) in RPBE. On average rev-vdW-DF2 put the 7 from the gas 0.56 eV (77%) too low, the 5 splittings on the surface 0.29 eV (31%) too low and the 3 recombinations 0.28 eV (22%) too high. In rev-vdW-DF2, 29 differences between them of over 0.2 eV (0.87 on average) were 58% off, and 86% had the right sign. So rev-vdW-DF2 missed our pass mark (0.2 eV and 25%, with differences under 50% off and 85% right in sign). RPBE met it. Trends between faces are barely tested. No measured case had a halogen, a precursor or a large ligand, or was on Mo or a silicide.", "In all 26 whole reactions that were checked against tabulated enthalpies (of metal halides, carbonyls and RuO₄), all four methods put the way from the gaseous precursor to the film too far uphill, by a mean 1.6 to 1.9 eV a molecule (47% to 57% of the mean size). Their spread doesn't show this error, and how it's shared among the steps is unknown.", "A random 162 steps were searched again on PET-MAD alone, about three times as hard and from another seed. In rev-vdW-DF2 its top was over 0.1 eV lower (about 14% of a typical barrier) in 24, and that much higher in 11. Only 10 of the lower ones were converged saddles that lead to the products, and those were at most 0.5 eV lower.", "As a test of the program alone, VASP made r²SCAN+rVV10 single points on the same structures for 1099 steps of smaller fragments without spin. Its barriers differed from our DFT code's by a mean 0.004 eV (0.6% of their mean size), and by at most 0.03."], "outcome": "The top is a saddle that was converged on DFT's forces, with a negative curvature along its mode. DFT relaxations from its two sides gave the structures before and after it. Those could stop at 0.05 eV/Å, so either may be a shelf and no true minimum. It's the highest point of a path of several stages, not all of which DFT followed.", "top_above_the_reactants_eV": {"rev-vdW-DF2": 1.02, "r²SCAN+rVV10": 1.11, "optB88-vdW": 1.07, "RPBE": 1.05, "range": "0.09 eV, 8% of their mean size (0.09 eV without RPBE)"}, "reaction_energy_eV": {"rev-vdW-DF2": 0.31, "r²SCAN+rVV10": 0.56, "optB88-vdW": 0.26, "RPBE": 0.15, "range": "0.41 eV, 128% of their mean size (0.30 eV without RPBE)", "signs": "agree"}, "rates": {"about": "By transition-state theory, at kT/h over the highest in free energy of the top and the two sides, with no tunnelling, diffusion or count of equivalent paths. Where two fragments meet, a constant is per site, and is to be multiplied by both coverages. The adsorbate's atoms vibrate harmonically on a rigid slab, with imaginary modes and those under 50 cm⁻¹ raised to that, which understates the entropy of what is loosely bound.", "°C": [200, 300, 400], "forward": {"rev-vdW-DF2_zero_point_change_to_the_top_eV": -0.07, "rev-vdW-DF2_prefactor_over_the_top_at_300_°C_per_s": "2.4e+13", "log10_rate_constant_per_s": {"rev-vdW-DF2": [3.1, 5.0, 6.3], "r²SCAN+rVV10": [2.2, 4.2, 5.6], "optB88-vdW": [2.6, 4.6, 6.0], "RPBE": [2.9, 4.8, 6.1], "range": [0.9, 0.8, 0.7], "range_without_RPBE": [0.9, 0.8, 0.7]}}, "backward": {"rev-vdW-DF2_zero_point_change_to_the_top_eV": -0.02, "rev-vdW-DF2_prefactor_over_the_top_at_300_°C_per_s": "2.9e+10", "log10_rate_constant_per_s": {"rev-vdW-DF2": [3.2, 4.4, 5.2], "r²SCAN+rVV10": [5.0, 5.8, 6.4], "optB88-vdW": [2.2, 3.6, 4.5], "RPBE": [1.3, 2.8, 3.8], "range": [3.7, 3.0, 2.6], "range_without_RPBE": [2.8, 2.2, 1.9]}}}, "in_rev-vdW-DF2": {"apart": {"CuH*": "Cu to 5 Al and 1 Cu; H to 1 Al", "H*": "H to 1 Al and 1 Cu", "Cu*": "Cu to 5 Al and 1 Cu", "H2*": "no bond to the slab"}, "along_the_path": {"before": {"eV_against_the_top_on_the_structures_mesh": -0.76, "parting_Cu1–H2_Å": 1.75, "forming_H2–H3_Å": 2.95, "bonded": "Cu to 5 Al and 1 Cu; H to 1 Al and 1 Cu; H to 1 Al"}, "top": {"eV_against_the_top_on_the_structures_mesh": 0.0, "parting_Cu1–H2_Å": 1.53, "forming_H2–H3_Å": 1.42, "bonded": "Cu to 5 Al and 1 Cu; H to 1 Al"}, "after": {"eV_against_the_top_on_the_structures_mesh": -0.65, "parting_Cu1–H2_Å": 1.93, "forming_H2–H3_Å": 0.78, "bonded": "Cu to 5 Al and 1 Cu"}}, "at_the_top": {"bonds_to_the_slab_Å": {"Cu1–Al(s)": [2.42, 2.58, 2.59, 2.6, 2.85], "Cu1–Cu(s)": [2.54], "H3–Al(s)": [1.97]}, "own_bonds_Å": {"Cu1–H2": 1.53, "Cu1–H3": 1.58}, "bader_charge_e": -1.25, "bader_charges_e": {"Cu1": -0.79, "H2": -0.12, "H3": -0.33}, "work_function_eV": {"clean": 4.6, "with_it": 4.56}, "d_band_centre_of_the_bonded_atoms_when_clean_eV": -3.3, "largest_move_of_a_slab_atom_Å": 0.2, "wavenumbers_cm-1": "972i 86 121 156 207 447 506 1485 1746", "structure_Å": "Cu1 0.00 0.00 0.35; H2 0.56 -0.54 1.66; H3 -0.75 -0.96 1.36; Al(s) 0.46 0.28 -2.02; Al(s) 1.48 -2.19 -0.72; Al(s) -1.59 1.76 -0.65; Cu(s) 2.46 0.15 -0.25; Al(s) -2.00 -1.62 -0.02; Al(s) 1.12 2.31 -0.02"}}, "run_times": ["a search for a fragment's poses with the learned potential PET-MAD (74 atoms): 135 s on 16 vCPUs (AMD EPYC).", "a search for a step's saddles with the learned potential PET-MAD (75 atoms): 1,422 s on 16 vCPUs (AMD EPYC).", "rev-vdW-DF2 search for a saddle and its ends in our DFT code, with the learned potential PET-MAD choosing the steps, 2 runs (75 atoms): 470 to 1,200 s each on 16 vCPUs (AMD EPYC, Intel Xeon).", "rev-vdW-DF2 relaxation of a slab in our DFT code (72 atoms): 53 s on 16 vCPUs (Intel Xeon).", "rev-vdW-DF2 single point on a slab in our DFT code, with a search for lower electronic states, 3 runs (72 to 75 atoms): 18 to 606 s each on 16 vCPUs (AMD EPYC, Intel Xeon).", "r²SCAN+rVV10 single point on a slab in our DFT code, with a search for lower electronic states, 2 runs (72 to 75 atoms): 252 to 322 s each on 16 vCPUs (Intel Xeon).", "optB88-vdW single point on a slab in our DFT code, with a search for lower electronic states, 2 runs (72 to 75 atoms): 32 to 36 s each on 16 vCPUs (AMD EPYC, Intel Xeon).", "RPBE single point on a slab in our DFT code, with a search for lower electronic states, 2 runs (72 to 75 atoms): 27 to 35 s each on 16 vCPUs (AMD EPYC).", "searches for saddles and their ends with a learned potential, and not DFT (75 atoms): 24 s on one shared H100.", "rev-vdW-DF2 force constants of an adsorbate by finite differences in our DFT code (75 atoms): 243 s on 16 vCPUs (AMD EPYC)."]}